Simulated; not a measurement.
{"formula": "Ba2In2Bi2As", "space_group": "C2/m", "property": "relaxed structure and formation energy", "method": {"name": "r²SCAN+rVV10", "program": "dft"}, "notes": ["A learned potential took the relaxation's first steps, and DFT finished it. No distortion of lower symmetry was looked for, except any that an order of spins or orbitals brings, so the crystal may be unstable against one.", "The values with spin–orbit coupling rest on a further run, with no atom moved. All the others leave it out.", "The hull is built from a list of measured and predicted phases of these elements, in the same method. Most of those were relaxed by a learned potential and then loosely by DFT, which in a few left the potential's cell as it was.", "Without spin–orbit coupling, which lowers free atoms of Tl, Pb, Bi and Po, the cohesive energy is too high.", "The states at the Fermi level are averaged over about 0.1 eV.", "The formation energy is relative to bcc Ba, fcc In, rhombohedral Bi and grey As.", "Our list of phases has no other structure of this formula, so none was compared."], "values": {"formation_energy_eV_per_atom": -0.739, "energy_above_hull_meV_per_atom": 75, "cohesive_energy_eV_per_atom": 3.3, "band_gap_eV": 0.0, "states_at_fermi_level_per_eV_per_atom": 0.27, "unenhanced_sommerfeld_coefficient_mJ_per_K2_per_mol_of_atoms": 0.64, "density_g_per_cm3": 7.09, "volume_Å3_per_atom": 33.37, "magnetic_order": "none", "formation_energy_with_spin_orbit_eV_per_atom": -0.742, "band_gap_with_spin_orbit_eV": 0.0, "states_at_fermi_level_with_spin_orbit_per_eV_per_atom": 0.27, "dimensions_of_bonding": 3, "is_polar": false, "nearest_neighbours_Å": {"In–As": 2.67, "In–Bi": 3.17, "Ba–As": 3.19}, "neighbours": {"Ba": "2 As at 3.19 Å (86° apart), 5 Bi (1 at 3.53, 2 at 3.91 and 2 at 3.98 Å) and 1 In at 3.58 Å", "In": "1 As at 2.67 Å, 2 In at 3.14 Å and 2 Bi at 3.17 Å", "Bi": "2 In at 3.17 Å, 2 Bi at 3.36 Å and 5 Ba (1 at 3.53, 2 at 3.91 and 2 at 3.98 Å)", "As": "2 In at 2.67 Å (180° apart) and 4 Ba at 3.19 Å [AsIn₂Ba₄ octahedron, angles 86 to 94°]"}, "lowest_mixture_of_other_formulas": [{"formula": "Ba5In2Bi6", "space_group": "Pbam", "share_of_atoms": 0.464, "formation_energy_eV_per_atom": -0.927, "structure_is_by_analogy": true}, {"formula": "BaIn2As2", "space_group": "P2_1/m", "share_of_atoms": 0.357, "formation_energy_eV_per_atom": -0.805, "structure_is_by_analogy": true}, {"formula": "BaIn2Bi2", "space_group": "P2_1/m", "share_of_atoms": 0.179, "formation_energy_eV_per_atom": -0.538, "structure_is_by_analogy": true}], "energy_above_that_mixture_meV_per_atom": 75}, "structure": {"cell": {"a": 13.201, "b": 4.37, "c": 8.644, "beta": 110.48}, "sites": [["Ba", "4i", 0.4947, 0, 0.7285], ["In", "4i", 0.2158, 0, 0.1022], ["Bi", "4i", 0.2106, 0, 0.6151], ["As", "2a", 0, 0, 0]], "relaxed_in": "r²SCAN+rVV10", "before_relaxation": {"source": "a calculated one from the Alexandria database", "space_group": "C2/m", "cell": {"a": 13.41, "b": 4.448, "c": 8.809, "beta": 110.19}, "sites": [["Ba", "4i", 0.4943, 0, 0.7323], ["In", "4i", 0.2161, 0, 0.1063], ["Bi", "4i", 0.2108, 0, 0.6097], ["As", "2a", 0, 0, 0]]}}, "notes_on_the_results": {"notes": ["No moments survive from a start with parallel spins."], "on_the_method": {"known_error": "On compounds with a large volume per atom in our tests, it missed measured formation enthalpies by 0.06 eV per atom and volumes by 1.7% on average. Its competing phases and elements may have used any of our builds. Put on one zero, their energies agreed within 0.13 meV per atom in nine of ten, but about one magnetic run in fifty ended in another state."}}, "run_times": {"relaxation_and_ground_state": ["The learned potential PET-MAD, first guess at the structure, which DFT may not use (7 atoms): 12 s on 4 vCPUs (Intel Xeon).", "r²SCAN+rVV10 single point, 2 runs (7 atoms): 10 s (144 k-points, light settings) and 13 s (36 k-points, spin-polarised) on 4 vCPUs.", "r²SCAN+rVV10 single point, 2 runs (7 atoms): 7 s (144 k-points, spin-polarised, light settings) and 13 s (432 k-points) on 16 vCPUs (AMD EPYC).", "r²SCAN+rVV10 relaxation (7 atoms, 200 k-points, 6 steps): 17 s on 16 vCPUs (AMD EPYC).", "r²SCAN+rVV10 single point with band energies (7 atoms, 225 k-points, bands at 282 k-points): 15 s on 16 vCPUs (AMD EPYC).", "r²SCAN+rVV10 single point with density of states (7 atoms, 100 k-points, 800-point k-mesh for the density of states): 10 s on 16 vCPUs (AMD EPYC).", "r²SCAN+rVV10+SOC single point with density of states (7 atoms, 100 k-points, 800-point k-mesh for the density of states): 36 s on 16 vCPUs (AMD EPYC).", "Together these used 28 vCPU-minutes."]}}